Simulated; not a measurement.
{"formula": "BiMnS2Cl", "space_group": "Pnma", "property": "dielectric response", "method": {"name": "r²SCAN finite displacements for the vibrations and the Born charges, by forces and Berry phases, and PBEsol+U (U = 3.9 eV on Mn) perturbation theory for the electronic permittivity, at 0 K, in its magnetic order and averaged over that order's domains", "program": "dft", "known_error": "In our tests on magnetic insulators, nearly all with a U, PBEsol's electronic permittivity on its own structures was typically 17% above the measured one (17 crystals, whose mean errors ran from 5 to 40%), and in CrN, where it stood in as it does here, both permittivities were about 35% above those of one measured film."}, "notes": ["The indices and the reflectance, at normal incidence, hold well below the gap and above the vibrations, and the polarisability is by Clausius and Mossotti's relation. A single permittivity is a mean over directions, and the single index and the reflectance follow from the mean electronic permittivity. The principal indices are listed lowest first, and the birefringence is their spread.", "Tensors have x along a and y in the plane of a and b, and a Born tensor is that of the atom at its site's listed position, with a row for each direction of the field. An element's sites are numbered in the structure's order.", "The listed frequencies are harmonic, at Γ and transverse, with each degenerate set given once. Stability away from Γ wasn't calculated.", "The values leave out spin–orbit coupling.", "The remaining notes are on the crystal's structure and ground state.", "Without spin–orbit coupling, the gap in r²SCAN of a compound of Pb, Bi or Po can be far wider than the real one, as it is in PbTe and Bi₂Te₃.", "With spin–orbit coupling a gap in r²SCAN is usually too narrow, so it needn't be nearer the real one than the gap without.", "r²SCAN can choose the wrong magnetic order, or give one to a crystal that really has none."], "caution": "Some of these results are doubtful; see the notes after them.", "values": {"static_permittivity": 26.3, "electronic_permittivity": 8.05, "ionic_permittivity": 18.3, "refractive_index": 2.84, "principal_refractive_indices": [2.684, 2.733, 3.079], "birefringence": 0.396, "reflectance_below_the_gap": 0.229, "electronic_polarisability_Å3_per_formula_unit": 18.9, "static_permittivity_tensor": [[16.5, 0, 0], [0, 41.9, 0], [0, 0, 20.6]], "electronic_permittivity_tensor": [[7.2, 0, 0], [0, 9.48, 0], [0, 0, 7.47]], "born_charges_e": [{"site": "Bi", "mean": 4.16, "tensor": [[3.46, 0, 0.32], [0, 5.68, 0], [0.51, 0, 3.34]]}, {"site": "Mn", "mean": 2.77, "tensor": [[2.48, 0, 0.39], [0, 2.8, 0], [0.92, 0, 3.03]]}, {"site": "S1", "mean": -2.53, "tensor": [[-2.03, 0, 0.73], [0, -3.39, 0], [0.74, 0, -2.17]]}, {"site": "S2", "mean": -2.59, "tensor": [[-2.16, 0, -0.02], [0, -3.22, 0], [0.5, 0, -2.4]]}, {"site": "Cl", "mean": -1.81, "tensor": [[-1.76, 0, -0.63], [0, -1.88, 0], [-0.34, 0, -1.8]]}], "infrared_active_frequencies_cm-1": [46, 56, 65, 76, 99, 107, 119, 125, 130, 140, 154, 165, 172, 208, 225, 233, 255, 261, 280, 283, 305, 317], "permittivity_that_each_adds": [0.06, 0.02, 2.05, 1.15, 0.91, 0.04, 0.11, 7.52, 0.69, 1.09, 3.05, 0.52, 0.0, 0.02, 0.07, 0.15, 0.18, 0.31, 0.3, 0.01, 0.03, 0.0], "other_optical_frequencies_cm-1": [37, 37, 38, 45, 50, 67, 71, 72, 77, 77, 83, 112, 119, 120, 128, 136, 150, 151, 151, 185, 187, 190, 190, 194, 212, 213, 225, 225, 227, 269, 275, 281, 288, 299, 306], "highest_polar_longitudinal_frequency_cm-1": 319}, "structure": {"cell": {"a": 9.417, "b": 3.889, "c": 12.356}, "sites": [["Bi", "4c", 0.1997, 0.25, 0.0316], ["Mn", "4c", 0.4988, 0.25, 0.7589], ["S", "4c", 0.252, 0.25, 0.6782], ["S", "4c", 0.447, 0.25, 0.3835], ["Cl", "4c", 0.0612, 0.25, 0.3858]], "relaxed_in": "r²SCAN", "starting_structure": "a measured one from the Crystallography Open Database"}, "ground_state": {"method": "r²SCAN", "program": "dft", "energy_above_hull_meV_per_atom": 0, "magnetic_order": "antiferromagnetic"}, "notes_on_the_results": {"notes": ["Those differ slightly, which adds to the error of any difference between the runs, and can by itself fail a check.", "Perturbation theory here doesn't take r²SCAN with spin, so the electronic permittivity is PBEsol+U's, on the same structure. HSE06 gave no electronic permittivity. The response to a field didn't converge with the k-points of our usual mesh, and no finer one was run. So PBEsol stood in for HSE06, with a U of 3.9 eV on Mn. In our tests PBEsol+U's value was 8 to 34% above HSE06's in seven magnets, and 81% in one with a narrow gap, so it doesn't compare well with another crystal's in HSE06.", "Of the 18.3 that the ions add to the mean permittivity, 7.52 comes from the vibration at 125 cm⁻¹ (kinetic energy 79% S and 15% Mn), 3.05 from that at 154 cm⁻¹ (52% Mn, 35% S and 13% Cl) and 2.05 from that at 65 cm⁻¹ (42% Mn, 35% Bi and 20% Cl). The polar vibrations' mean frequency, weighted by what each adds and taken over inverse squares, is 109 cm⁻¹.", "The lowest optical vibration's kinetic energy is 90% Bi, and the highest one's 91% S.", "The structure's symmetry forbids piezoelectricity.", "For comparison, the crystal was relaxed again and calculated wholly in PBEsol, with a U of 3.9 eV on Mn. Its volume there is 2.3% smaller. Its gap on the k-mesh is then 1.98 eV. That gives a mean electronic permittivity of 8.27 and a static one of 25.4, with the lowest vibration at 36 cm⁻¹. That relaxation, and any run in PBEsol with phonons or Berry phases, count in this record's times, but not in its values.", "A separate calculation in HSE06, on the structure that is given, and free to go on to a finer k-mesh, gave a mean electronic permittivity of 6.95.", "The remaining notes are on the crystal's structure and ground state.", "The ground state's band edges weren't searched for again with spin–orbit coupling, so its gap with that may be too wide."]}, "run_times": {"this_property": ["r²SCAN finite-difference Γ-point phonons with their ground state (40 atoms, 24 k-points, spin-polarised): 29 min on 16 vCPUs (Intel Xeon).", "r²SCAN single point with Berry-phase polarisation, 31 runs (40 atoms, 36 k-points, spin-polarised): 33 s to 2.1 min each on 16 vCPUs, summing to 51 min.", "HSE06 single point (40 atoms, 6 k-points, spin-polarised): 1.8 min on 16 vCPUs (Intel Xeon).", "HSE06 DFPT permittivity and Born charges with their ground state (40 atoms, 6 k-points, spin-polarised): 97 min on 32 vCPUs (Intel Xeon).", "PBEsol+U single point, 2 runs (40 atoms, spin-polarised): 42 s (12 k-points) and 1.7 min (54 k-points) on 4 vCPUs (Intel Xeon).", "PBEsol+U single point (40 atoms, 54 k-points, spin-polarised): 31 s on 16 vCPUs (Intel Xeon).", "PBEsol+U single point with band energies, 3 runs (40 atoms, 54 k-points, spin-polarised): from 35 s (bands at 27 k-points) to 84 s (bands at 56 k-points) on 16 vCPUs, summing to 3.2 min.", "PBEsol+U single point with band energies (40 atoms, 54 k-points, bands at 33 k-points, spin-polarised): 2.9 min on 4 vCPUs (Intel Xeon Platinum 8488C).", "PBEsol+U DFPT permittivity and Born charges with their ground state (40 atoms, 6 k-points, spin-polarised): 8.7 min on 16 vCPUs (Intel Xeon).", "PBEsol+U DFPT permittivity and Born charges with their ground state (40 atoms, 24 k-points, further k-points of its own for the field's response, spin-polarised): 4.2 min on 16 vCPUs (Intel Xeon).", "PBEsol+U relaxation (40 atoms, 12 k-points, spin-polarised, 9 steps): 24 s on 16 vCPUs (AMD EPYC).", "PBEsol+U DFPT Γ-point phonons, permittivity and Born charges with their ground state (40 atoms, 24 k-points, further k-points of its own for the field's response, spin-polarised): 22 min on 16 vCPUs (Intel Xeon).", "Together these used 84 vCPU-hours."]}}